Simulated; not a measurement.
{"formula": "Cs3CaCu2F9", "space_group": "P-3m1", "property": "magnetic ground state among collinear orders", "method": {"name": "r²SCAN", "program": "dft", "known_error": "On oxides and halides that come out as metals without a U in our tests, it told rightly whether a magnet has a net moment or is an antiferromagnet in 25 of 44, and gave moments to 32 of 38 that have no magnetic order. Its competing phases and elements may have used any of our builds. Put on one zero, their energies agreed within 0.13 meV per atom in nine of ten, but about one magnetic run in fifty ended in another state."}, "notes": ["The moments are spins alone, and a site's is that within a sphere whose radius is about 0.4 of its atom's shortest bond.", "A label such as F1 counts that element's sites, in the structure's order.", "Without a U, r²SCAN can turn an insulating oxide or halide with moments into a metal.", "r²SCAN can give a metal moments that are too large, or that the real one lacks, and can choose the wrong order."], "caution": "Some of these results are doubtful; see the notes after them.", "structure": {"cell": {"a": 6.062, "c": 7.436}, "sites": [["Cs", "1a", 0, 0, 0], ["Cs", "2d", "1/3", "2/3", 0.3303], ["Ca", "1b", 0, 0, 0.5], ["Cu", "2d", "1/3", "2/3", 0.8441], ["F", "3e", 0.5, 0, 0], ["F", "6i", 0.1757, 0.8243, 0.6803]], "relaxed_in": "r²SCAN", "starting_structure": "a calculated one from the Alexandria database"}, "values": {"magnetic_order": "ferromagnetic", "kind_of_order_is_decided_in_this_method": false, "net_moment_μB_per_formula_unit": 2.0, "magnetisation_T": 0.098, "site_moments_μB": {"Cu": 0.77, "F1": 0.09, "F2": 0.03}, "spin_polarisation_at_fermi_level_percent": -100, "whole_band_gap_of_the_insulating_spin_eV": 5.7, "list_of_orders": [{"order": "parallel spins", "energy_meV_per_magnetic_atom": 0}, {"order": "spins opposed in none of the Cu–Cu pairs at 4.20 Å and all at 6.20 Å", "energy_meV_per_magnetic_atom": 0.4}, {"order": "spins opposed in 1/6 of the Cu–Cu pairs at 4.20 Å and 1/3 at 6.20 Å", "energy_meV_per_magnetic_atom": 21}, {"order": "spins opposed in 1/3 of the Cu–Cu pairs at 4.20 Å and 2/3 at 6.20 Å", "energy_meV_per_magnetic_atom": 29}, {"order": "spins opposed in all of the Cu–Cu pairs at 4.20 Å and none at 6.20 Å", "energy_meV_per_magnetic_atom": 181}]}, "ground_state": {"method": "r²SCAN", "program": "dft", "energy_above_hull_meV_per_atom": 63}, "notes_on_the_results": {"notes": ["By their coarse meshes of k-points, the list's energies can be several meV off.", "The polarisation is averaged over about 0.1 eV, and is negative since it favours the minority spin.", "The magnetic order is undecided, since the lowest states are too close to rank with confidence. One of them has opposed spins and no net moment, and the values are for another. The pairs that F bridges at over 140° are Cu–F–Cu at 4.20 Å (180°).", "This is the lowest state found from ten collinear starts. The list's distances and energies, per Cu, are from rougher runs with fewer k-points, on the structure relaxed from parallel spins. With the full k-points, and relaxed only where that promised a gain, the best other state lies 0.4 meV per Cu higher. The list leaves out further states, from +30 up.", "The Cu ions lie on a symmetry axis and, by a rough count from the net moment, may have their d level partly filled, and no run started from a Jahn–Teller distortion that alternates from ion to ion. So r²SCAN could have missed a gap that needs such a distortion, or an order of the orbitals or charges.", "It is a half-metal, with its gap in the majority spin."]}}